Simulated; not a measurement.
{"formula": "Ca3Al2N4", "space_group": "Pnnm", "property": "relaxed structure and formation energy", "method": {"name": "r²SCAN", "program": "dft", "known_error": "On compounds other than oxides and halides in our tests, it missed measured formation enthalpies by 0.06 eV per atom and volumes by 1.6% on average. Its competing phases and elements may have used any of our builds. Put on one zero, their energies agreed within 0.13 meV per atom in nine of ten, but about one magnetic run in fifty ended in another state."}, "notes": ["A learned potential took the relaxation's first steps, and DFT finished it. No distortion of lower symmetry was looked for, except any that an order of spins or orbitals brings, so the crystal may be unstable against one.", "The hull is built from a list of measured and predicted phases of these elements, in the same method. Most of those were relaxed by a learned potential and then loosely by DFT, which in a few left the potential's cell as it was.", "A label such as Ca1 counts that element's sites, in the structure's order.", "The formation energy is relative to fcc Ca, fcc Al and N₂ molecules.", "The gap in r²SCAN is typically 20 to 30% too narrow, by our tests."], "structure": {"cell": {"a": 5.841, "b": 12.807, "c": 3.258}, "sites": [["Ca", "2a", 0, 0, 0], ["Ca", "4g", 0.2843, 0.2004, 0], ["Al", "4g", 0.1136, 0.4186, 0], ["N", "4g", 0.2126, 0.5599, 0], ["N", "4g", 0.2979, 0.8435, 0]], "relaxed_in": "r²SCAN", "before_relaxation": {"source": "a calculated one from the Alexandria database", "space_group": "Pnnm", "cell": {"a": 5.903, "b": 12.877, "c": 3.279}, "sites": [["Ca", "2a", 0, 0, 0], ["Ca", "4g", 0.2882, 0.2009, 0], ["Al", "4g", 0.1136, 0.4187, 0], ["N", "4g", 0.2126, 0.5602, 0], ["N", "4g", 0.2981, 0.8433, 0]]}}, "values": {"formation_energy_eV_per_atom": -1.306, "energy_above_hull_meV_per_atom": 33, "cohesive_energy_eV_per_atom": 4.93, "band_gap_eV": 2.19, "gap_is_direct": false, "least_direct_gap_eV": 2.37, "density_g_per_cm3": 3.14, "volume_Å3_per_atom": 13.54, "magnetic_order": "none", "dimensions_of_bonding": 3, "is_polar": false, "nearest_neighbours_Å": {"Al–N": 1.9, "Ca–N": 2.43}, "neighbours": {"Ca1": "6 N (4 at 2.46 and 2 at 2.65 Å) [CaN₆ octahedron, angles 78 to 102°]", "Ca2": "5 N (2 at 2.43 and 3 at 2.50 Å) [distorted CaN₅ square pyramid]", "Al": "4 N (1 at 1.90, 1 at 1.92 and 2 at 1.96 Å) and 1 Al at 2.47 Å [AlN₄ tetrahedron, angles 100 to 113°]", "N1": "2 Al at 1.90 and 1.92 Å (80° apart) and 4 Ca (2 at 2.43 and 2 at 2.46 Å)", "N2": "2 Al at 1.96 Å (112° apart) and 4 Ca (3 at 2.50 and 1 at 2.65 Å)"}, "shortest_distances_of_other_pairs_Å": {"Ca–Al": 2.95, "Ca–Ca": 3.06}, "lowest_mixture_of_other_formulas": [{"formula": "Ca3Al3N5", "space_group": "P-1", "share_of_atoms": 0.611, "formation_energy_eV_per_atom": -1.398, "structure_is_from": "the Materials Project"}, {"formula": "Ca3AlN3", "space_group": "P2_1/c", "share_of_atoms": 0.389, "formation_energy_eV_per_atom": -1.209, "structure_is_from": "the Materials Project"}], "energy_above_that_mixture_meV_per_atom": 18}, "measured": ["Measured on Ca3Al2N4 (monoclinic, first polymorph): density 3.097 g/cm³ (single crystal, calculated from X-ray cell).", "Measured on Ca3Al2N4 (C2/c): volume 13.42 Å³/atom (293 K, diffraction)."], "notes_on_the_results": {"notes": ["Through its 6 N, Ca1 shares edges with 4 Ca and 4 Al, and corners with 10 Ca (Ca–N–Ca 115 to 144°) and 4 Al. Through its 5 N, Ca2 shares edges with 3 Ca and 3 Al, and corners with 9 Ca (Ca–N–Ca 91 to 144°) and 4 Al. Through its 4 N, Al shares edges with 5 Ca and 1 Al, and corners with 6 Ca and 2 Al (Al–N–Al 112°).", "The crystal lies 33 meV per atom above another structure of this formula, a measured one (COD 4321678) in space group P2_12_12_1. That structure has a formation energy of −1.339 eV per atom and 13.6 Å³ per atom, and is listed with 72 atoms in its primitive cell. On its own mesh of k-points, that structure's gap is 2.8 eV in r²SCAN.", "No moments survive from a start with parallel spins.", "The band gap is indirect, from a point near k = (0.4, 0, 0) to Γ. The least direct gap lies at Γ. Here k is in the reciprocal axes of the conventional cell."]}, "run_times": {"relaxation_and_ground_state": ["The learned potential PET-MAD, first guess at the structure, which DFT may not use (18 atoms): 14 s on 4 vCPUs (AMD EPYC).", "r²SCAN single point, 2 runs (18 atoms): 24 s (160 k-points) and 25 s (40 k-points, spin-polarised) on 4 vCPUs (Intel Xeon).", "r²SCAN relaxation (18 atoms, 40 k-points, 6 steps): 27 s on 4 vCPUs (Intel Xeon).", "r²SCAN single point with band energies (18 atoms, 40 k-points, bands at 77 k-points): 9 s on 16 vCPUs (Intel Xeon).", "r²SCAN single point with band energies (18 atoms, 40 k-points, bands at 21 k-points): 21 s on 4 vCPUs (Intel Xeon).", "Together these used 9.8 vCPU-minutes."]}}